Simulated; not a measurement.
{"formula": "La2O2(O2)", "space_group": "Amm2", "property": "electric field gradients and quadrupole couplings", "method": {"name": "r²SCAN", "program": "dft", "known_error": "In our tests on 74 crystals, 83 quadrupole couplings of various elements lay typically 10% from the measured ones, and within 25% four times in five, though small ones can be far off."}, "notes": ["The gradients are for atoms at rest. Vzz is the tensor's principal value of largest size. A coupling is the size of eQVzz/h, for the isotope's tabulated quadrupole moment Q (Stone, IAEA, INDC(NDS)-0833, 2021). A site's number counts its element's sites in the structure's order.", "The remaining notes are on the crystal's structure and ground state.", "The gap in r²SCAN is typically 20 to 30% too narrow, by our tests."], "structure": {"cell": {"a": 4.305, "b": 3.748, "c": 11.523}, "sites": [["La", "2a", 0, 0, 0], ["La", "2b", 0.5, 0, 0.2851], ["O", "2a", 0, 0, 0.3729], ["O", "2b", 0.5, 0, 0.9111], ["O", "4c", 0.1735, 0, 0.6491]], "relaxed_in": "r²SCAN", "starting_structure": "a calculated one from the Alexandria database"}, "values": {"sites": {"La1": {"Vzz_1e21_V_per_m2": 6.77, "asymmetry": 0.44, "Vzz_axis": "along c", "isotope": "139La", "quadrupole_coupling_size_MHz": 33.7, "highest_NQR_line_MHz": 7.09}, "La2": {"Vzz_1e21_V_per_m2": 11.2, "asymmetry": 0.79, "Vzz_axis": "along c", "isotope": "139La", "quadrupole_coupling_size_MHz": 56.0, "highest_NQR_line_MHz": 11.2}, "O1": {"Vzz_1e21_V_per_m2": -0.76, "asymmetry": 0.72, "isotope": "17O", "quadrupole_coupling_size_MHz": 0.47, "highest_NQR_line_MHz": 0.13}, "O2": {"Vzz_1e21_V_per_m2": 1.23, "asymmetry": 0.77, "isotope": "17O", "quadrupole_coupling_size_MHz": 0.763, "highest_NQR_line_MHz": 0.21}, "O3": {"Vzz_1e21_V_per_m2": 28.9, "asymmetry": 0.07, "isotope": "17O", "quadrupole_coupling_size_MHz": 17.9, "highest_NQR_line_MHz": 5.36}}}, "ground_state": {"method": "r²SCAN", "program": "dft", "energy_above_hull_meV_per_atom": 69, "magnetic_order": "none"}, "notes_on_the_results": {"notes": ["The remaining notes are on the crystal's structure and ground state.", "The crystal lies 69 meV per atom above another structure of this formula, one built by analogy with a form of NdO₂, in space group C2/m."]}, "run_times": {"this_property": ["r²SCAN single point with electric field gradients (6 atoms, 400 k-points): 12 s on 4 vCPUs (AMD EPYC)."]}}